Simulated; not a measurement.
{"formula": "SrNi2(AsO4)2", "space_group": "R-3", "property": "dielectric response", "method": {"name": "r²SCAN+U (U = 2.4 eV on Ni) finite displacements for the vibrations and the Born charges, by forces and Berry phases, and HSE06 perturbation theory for the electronic permittivity, at 0 K, in its magnetic order and averaged over that order's domains", "program": "dft", "known_error": "In our tests of this method on magnetic insulators in which HSE06 gave a value, most of them with a U, the electronic permittivity was typically 5% from the measured one (12 crystals, whose mean errors reached 10%), and the static one typically 7% (15, many measured at room temperature, whose mean errors reached 21%)."}, "notes": ["The indices and the reflectance, at normal incidence, hold well below the gap and above the vibrations, and the polarisability is by Clausius and Mossotti's relation. A single permittivity is a mean over directions, and the single index and the reflectance follow from the mean electronic permittivity. The principal indices are listed lowest first, and the birefringence is their spread.", "Tensors have x along a and y in the plane of a and b, and a Born tensor is that of the atom at its site's listed position, with a row for each direction of the field. An element's sites are numbered in the structure's order.", "The listed frequencies are harmonic, at Γ and transverse, with each degenerate set given once. Stability away from Γ wasn't calculated.", "The remaining notes are on the crystal's structure and ground state.", "In our tests on oxides of divalent Mn or Ni, the gap in r²SCAN with a U was mostly too narrow, by up to 1.8 eV.", "r²SCAN+U can choose the wrong magnetic order, or give one to a crystal that really has none."], "caution": "Some of these results are doubtful; see the notes after them.", "structure": {"cell": {"a": 4.939, "c": 22.306}, "sites": [["Sr", "3a", 0, 0, 0], ["Ni", "6c", 0, 0, 0.17], ["As", "6c", 0, 0, 0.4216], ["O", "6c", 0, 0, 0.3474], ["O", "18f", 0.0113, 0.3308, 0.1123]], "relaxed_in": "r²SCAN+U (U = 2.4 eV on Ni)", "starting_structure": "a calculated one from the Open Quantum Materials Database"}, "values": {"static_permittivity": 14.9, "electronic_permittivity": 3.39, "ionic_permittivity": 11.6, "refractive_index": 1.84, "principal_refractive_indices": [1.807, 1.858, 1.858], "birefringence": 0.051, "reflectance_below_the_gap": 0.088, "electronic_polarisability_Å3_per_formula_unit": 16.6, "static_permittivity_tensor": [[16.6, 0, 0], [0, 16.6, 0], [0, 0, 11.6]], "electronic_permittivity_tensor": [[3.45, 0, 0], [0, 3.45, 0], [0, 0, 3.27]], "born_charges_e": [{"site": "Sr", "mean": 2.63, "tensor": [[2.59, 0.03, 0], [-0.03, 2.59, 0], [0, 0, 2.7]]}, {"site": "Ni", "mean": 2.11, "tensor": [[2.25, 0, 0], [0, 2.25, 0], [0, 0, 1.84]]}, {"site": "As", "mean": 3.51, "tensor": [[3.53, -0.03, 0], [0.03, 3.53, 0], [0, 0, 3.49]]}, {"site": "O1", "mean": -1.6, "tensor": [[-1.4, 0, 0], [0, -1.4, 0], [0, 0, -2.0]]}, {"site": "O2", "mean": -1.78, "tensor": [[-1.65, -0.32, 0.36], [-0.33, -2.13, 0.51], [0.31, 0.43, -1.56]]}], "infrared_active_frequencies_cm-1": [66, 95, 151, 266, 270, 375, 378, 443, 452, 752, 768, 880], "permittivity_that_each_adds": [6.33, 2.13, 0.81, 0.37, 0.0, 0.46, 0.14, 0.0, 0.68, 0.44, 0.12, 0.07], "other_optical_frequencies_cm-1": [155, 181, 195, 202, 276, 378, 401, 447, 451, 763, 808, 911], "highest_polar_longitudinal_frequency_cm-1": 926}, "ground_state": {"method": "r²SCAN+U", "program": "dft", "energy_above_hull_meV_per_atom": 5, "magnetic_order": "antiferromagnetic"}, "notes_on_the_results": {"notes": ["Perturbation theory here doesn't take r²SCAN with spin, so the electronic permittivity is HSE06's, on the same structure. The field's k-mesh was a little too coarse. So HSE06's response is corrected by half of the change that PBEsol+U shows from that mesh to a converged one, since HSE06's electronic permittivity changed by about that share in our tests. Uncorrected, the mean electronic permittivity is 3.37.", "Of the 11.6 that the ions add to the mean permittivity, 6.33 comes from the vibration at 66 cm⁻¹ (kinetic energy 80% Sr and 10% O) and 2.13 from that at 95 cm⁻¹ (80% Sr and 11% O). The polar vibrations' mean frequency, weighted by what each adds and taken over inverse squares, is 82 cm⁻¹.", "The lowest optical vibration's kinetic energy is 80% Sr and 10% O, and the highest one's 79% O and 21% As.", "The structure's symmetry forbids piezoelectricity.", "For comparison, the crystal was relaxed again and calculated wholly in PBEsol, with a U of 6.2 eV on Ni. Its volume there is 0.4% smaller. Its gap on the k-mesh is then 3.05 eV. That gives a mean electronic permittivity of 3.83 and a static one of 21.5, with the lowest vibration at 52 cm⁻¹. That relaxation, and any run in PBEsol with phonons or Berry phases, count in this record's times, but not in its values."]}, "run_times": {"this_property": ["r²SCAN+U finite-difference Γ-point phonons with their ground state (26 atoms, 36 k-points, spin-polarised): 4.6 min on one H100 GPU.", "r²SCAN+U single point with Berry-phase polarisation, 37 runs (26 atoms, 45 k-points, spin-polarised): 96 s to 3.0 min each on 16 vCPUs, summing to 88 min.", "r²SCAN+U single point with Berry-phase polarisation, 3 runs (26 atoms, 45 k-points, spin-polarised): 5.2 to 8.0 min each on 4 vCPUs (Intel Xeon), summing to 18 min.", "HSE06 single point (26 atoms, 12 k-points, spin-polarised): 29 s on 16 vCPUs (Intel Xeon).", "HSE06 DFPT permittivity and Born charges with their ground state (26 atoms, 12 k-points, spin-polarised): 27 min on 32 vCPUs (AMD EPYC).", "PBEsol+U single point, 2 runs (26 atoms, spin-polarised): 9 s (36 k-points) and 16 s (128 k-points) on 16 vCPUs (AMD EPYC).", "PBEsol+U single point (26 atoms, 128 k-points, spin-polarised): 4 s on one H100 GPU.", "PBEsol+U single point with band energies, 2 runs (26 atoms, 128 k-points, spin-polarised): 4 s (bands at 7 k-points) and 4 s (bands at 154 k-points) on one H100 GPU.", "PBEsol+U single point with band energies, 2 runs (26 atoms, 128 k-points, spin-polarised): 90 s (bands at 7 k-points) and 2.2 min (bands at 154 k-points) on 4 vCPUs.", "PBEsol+U DFPT permittivity and Born charges with their ground state (26 atoms, 12 k-points, spin-polarised): 85 s on 16 vCPUs (AMD EPYC).", "PBEsol+U DFPT permittivity and Born charges with their ground state (26 atoms, 36 k-points, 96-point k-mesh for the field's response in a reduced basis, spin-polarised): 2.9 min on one H100 GPU.", "PBEsol+U relaxation (26 atoms, 36 k-points, spin-polarised, 6 steps): 32 s on 4 vCPUs (Intel Xeon 6975P-C).", "PBEsol+U DFPT Γ-point phonons, permittivity and Born charges with their ground state (26 atoms, 36 k-points, 96-point k-mesh for the field's response in a reduced basis, spin-polarised): 36 min on 16 vCPUs (AMD EPYC).", "Together these used 49 vCPU-hours and 7.7 min of an H100."]}}